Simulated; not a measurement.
{"formula": "BaAu2GaSn", "space_group": "P4/nmm", "property": "Mössbauer parameters", "of": {"nucleus": "197Au"}, "method": {"name": "r²SCAN", "program": "dft", "known_error": "Those of linear gold(I) were 11 to 38% too small, and those of square-planar gold(III) up to 1.9 mm/s off, most of all where the measured one is near zero."}, "notes": ["Spin–orbit coupling is left out, which can move the gradients at and beside Au and Sn. In our tests it moved some heavy elements' by next to nothing, and Bi's in Bi₂Se₃ by over half.", "The line was fitted to shifts from −1.47 to +2.45 mm/s, so one outside that range may be further off."], "caution": "Some of these results are doubtful; see the notes after them.", "values": {"sites": {"Au1": {"isomer_shift_mm_per_s": null, "quadrupole_splitting_mm_per_s": 2.57, "Vzz_1e21_V_per_m2": 24.2, "asymmetry": 0, "Vzz_axis": "along c"}, "Au2": {"isomer_shift_mm_per_s": null, "quadrupole_splitting_mm_per_s": -0.6, "Vzz_1e21_V_per_m2": -5.64, "asymmetry": 0, "Vzz_axis": "along c (towards a neighbouring Ga)"}}}, "structure": {"origin_choice": 2, "cell": {"a": 4.785, "c": 10.704}, "sites": [["Ba", "2c", 0.25, 0.25, 0.2394], ["Au", "2a", 0.75, 0.25, 0], ["Au", "2c", 0.25, 0.25, 0.6494], ["Ga", "2c", 0.25, 0.25, 0.892], ["Sn", "2b", 0.75, 0.25, 0.5]], "relaxed_in": "r²SCAN", "starting_structure": "a calculated one from the Open Quantum Materials Database"}, "ground_state": {"method": "r²SCAN", "program": "dft", "energy_above_hull_meV_per_atom": 0, "magnetic_order": "none"}, "notes_on_the_results": {"notes": ["The parameters are for atoms at rest. Velocities are for the γ ray of 77.3 keV. The splitting has the sign of eQVzz, for the ground level's tabulated quadrupole moment Q of +547 mb (Stone, IAEA, INDC(NDS)-0833, 2021). A site's number counts its element's sites in the structure's order.", "At Au1 the isomer shift comes out as +4.50 mm/s.", "At Au2 the isomer shift comes out as +3.55 mm/s.", "At Au2, a coarser mesh of k-points changes the quadrupole splitting by 0.04 mm/s.", "By Löwdin's projections in the DFT code, Au1's d orbitals hold 9.62 electrons, and dxy + dx²−y² − (dxz + dyz)/2 − dz² is −0.03, with z along the axis of Vzz; Au2's d orbitals hold 9.61 electrons, and dxy + dx²−y² − (dxz + dyz)/2 − dz² is +0.01, with z along the axis of Vzz. These counts move charge from anions to cations, so they compare only between sites with like neighbours, and to about 0.03 electron. A positive imbalance makes Vzz more positive, but uneven p orbitals, which aren't counted, often outweigh it.", "The isomer shift is against a source in Pt, from the density at the nucleus by a straight line that is fitted to the measured shifts of 12 sites. It misses those by nearly a fifth of their range, so the shift isn't given as a value."]}, "run_times": {"this_property": ["r²SCAN single point with electric field gradients (10 atoms, 1,620 k-points): 67 s on 4 vCPUs (Intel Xeon).", "r²SCAN single point with electric field gradients on a coarser k-mesh as a check (10 atoms, 768 k-points): 30 s on 4 vCPUs (Intel Xeon).", "r²SCAN single point (10 atoms, 384 k-points): 32 s on 4 vCPUs (AMD EPYC).", "Together these used 8.6 vCPU-minutes."]}}